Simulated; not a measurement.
{"material": "amorphous Ti₀.₆Ca₀.₄O₁.₆ on 4H-SiC", "family": "amorphous insulators on GaN and silicon carbide", "design": {"channel": "4H-SiC", "host": "Ti", "guest": "Ca", "share": 0.4, "nitrogen": 0}, "what": "one cell of amorphous Ti₀.₆Ca₀.₄O₁.₆", "formula": "Ca16Ti24O64", "method": "Quenched from the melt with the learned potential PET-MAD, which also gave the vibrations, and relaxed with its cell in r²SCAN (our DFT code). The gap with vibrations is from one snapshot, so its difference from the gap at rest is noisy. A gap is at Γ. It passes over one filled level for every 20 anions, and up to as many empty ones that are spread over fewer than ten atoms. The optical permittivity is from r²SCAN in VASP.", "check_against_measurements": {"summary": "Barriers for holes were compared with 18 photoemission values from three groups, mostly of simple oxides on GaN. A change of insulator within one group's values was 0.63 eV off, against 1.03 eV for predicting no change, but among the metal oxides alone it was hardly better than predicting no change. Barriers for electrons failed the same check (1.6 eV off, no better than no change), and oxynitrides, the interface's own dipole and the other properties are unchecked.", "properties": {"barrier for holes": {"bar": "missed, with an error in a change of 0.63 eV, where 0.5 was allowed and predicting no change gives 1.03", "least_change_taken_as_resolved": "0.65 eV"}}, "failed": {"barrier for electrons": "an error in a change of 1.63 eV, against a bar of 0.50 and 1.60 for predicting no change"}}, "known_limit": "Against 12 measured cases on GaN and SiC, ten of this method's conduction edges were within about 0.8 eV, as often high as low. MgO's was about 3 eV too low, and that of an oxide of Al and Ti 1.5 eV too high. So a change in the barrier for electrons between insulators was no better than predicting none.", "caveats": ["By our own rule, a cell is partly crystallised if its cations' strongest Bragg peak is over half a perfect crystal's. Glassy ones have 0.15 to 0.4 of it, and some lie between.", "The hybrid's gaps of these glasses can miss those of real films by about 2 eV either way. Silica's is 9.9 eV against a measured 8.9 (Afanas'ev and Stesmans, 2000), and MgO's barriers on GaN are 2.3 eV for holes and 0.1 for electrons, against a measured 1.2 and 2.8 (Supardan and colleagues, 2019)."], "quench_ps": 14.4, "partly_crystallised": false, "density_g_cm3": 3.229, "optical_permittivity_zz": 3.857, "gap_ev": {"r2scan": 3.631, "hse06": 4.868, "dielectric_dependent_pbe0": 5.73, "dielectric_dependent_pbe0_with_vibrations": 5.415}, "cations": {"Ca": {"anions_around": 5.875, "median_bond_angstrom": 2.364}, "Ti": {"anions_around": 5.25, "median_bond_angstrom": 1.921}}, "largest_force_left_ev_angstrom": 0.049, "structure_from_learned_potential": {"lattice_angstrom": [[11.303, 0.0, 0.0], [0.0, 11.303, 0.0], [0.0, 0.0, 11.303]], "sites_fractional": [["O", 0.3678, 0.7621, 0.2459], ["O", 0.4693, 0.376, 0.8579], ["Ti", 0.087, 0.9458, 0.9757], ["O", 0.1108, 0.0734, 0.0878], ["Ca", 0.9585, 0.1598, 0.1931], ["Ti", 0.3601, 0.9464, 0.8259], ["O", 0.4375, 0.7198, 0.4737], ["O", 0.7442, 0.3315, 0.1686], ["Ti", 0.622, 0.6887, 0.1462], ["O", 0.2535, 0.5101, 0.8684], ["O", 0.6692, 0.7436, 0.5593], ["Ti", 0.8916, 0.267, 0.7742], ["Ti", 0.782, 0.0928, 0.9798], ["O", 0.0353, 0.3218, 0.7802], ["O", 0.2875, 0.3407, 0.6622], ["Ti", 0.4736, 0.2272, 0.9468], ["Ca", 0.1569, 0.6852, 0.8821], ["O", 0.6266, 0.9899, 0.6459], ["Ti", 0.3535, 0.792, 0.0704], ["O", 0.0514, 0.8827, 0.8112], ["Ti", 0.2389, 0.2825, 0.5193], ["Ti", 0.2719, 0.1144, 0.0413], ["Ca", 0.9163, 0.6987, 0.1125], ["Ca", 0.1861, 0.197, 0.7756], ["O", 0.7035, 0.2122, 0.7182], ["Ti", 0.1481, 0.4436, 0.3042], ["O", 0.6617, 0.4657, 0.9982], ["O", 0.8148, 0.4102, 0.8258], ["Ti", 0.7168, 0.32, 0.5801], ["O", 0.0629, 0.5783, 0.2327], ["O", 0.933, 0.0025, 0.955], ["Ti", 0.468, 0.8333, 0.3698], ["O", 0.3567, 0.9431, 0.4135], ["Ca", 0.9472, 0.1282, 0.5109], ["O", 0.7358, 0.7587, 0.0462], ["O", 0.6035, 0.784, 0.2682], ["Ti", 0.6066, 0.432, 0.153], ["Ca", 0.7178, 0.579, 0.4632], ["O", 0.6317, 0.1651, 0.9358], ["O", 0.7659, 0.3826, 0.4146], ["O", 0.9048, 0.4958, 0.0539], ["Ca", 0.5017, 0.756, 0.6763], ["Ca", 0.0187, 0.4621, 0.6257], ["O", 0.219, 0.0305, 0.8858], ["Ca", 0.8812, 0.4545, 0.2557], ["O", 0.1506, 0.1651, 0.5673], ["O", 0.7794, 0.0626, 0.1261], ["Ca", 0.4197, 0.5563, 0.3348], ["O", 0.7119, 0.5694, 0.2252], ["O", 0.5954, 0.9327, 0.4323], ["O", 0.887, 0.8226, 0.2662], ["O", 0.6532, 0.4577, 0.6111], ["Ti", 0.8089, 0.3941, 0.9906], ["Ti", 0.6104, 0.0857, 0.7771], ["O", 0.4251, 0.0783, 0.9943], ["O", 0.8463, 0.8432, 0.683], ["O", 0.9302, 0.098, 0.726], ["O", 0.4396, 0.5712, 0.7092], ["O", 0.738, 0.9685, 0.8666], ["Ti", 0.4298, 0.254, 0.266], ["O", 0.5169, 0.7848, 0.0373], ["O", 0.8124, 0.156, 0.3422], ["O", 0.2912, 0.2536, 0.9583], ["Ti", 0.9585, 0.7286, 0.622], ["Ca", 0.6269, 0.5063, 0.802], ["O", 0.9008, 0.609, 0.5355], ["O", 0.0613, 0.6447, 0.7072], ["O", 0.6272, 0.22, 0.4897], ["O", 0.2932, 0.4116, 0.2435], ["O", 0.1338, 0.8236, 0.3107], ["Ti", 0.6378, 0.824, 0.9201], ["O", 0.8699, 0.2322, 0.9568], ["Ca", 0.4825, 0.0809, 0.5088], ["Ca", 0.3331, 0.4583, 0.0464], ["O", 0.5, 0.5654, 0.142], ["Ca", 0.221, 0.0048, 0.2788], ["O", 0.5526, 0.1555, 0.2815], ["Ca", 0.7272, 0.9574, 0.2828], ["O", 0.2531, 0.6582, 0.0862], ["O", 0.0654, 0.8014, 0.0327], ["O", 0.0448, 0.8221, 0.5228], ["Ti", 0.9103, 0.9532, 0.7913], ["O", 0.0308, 0.0349, 0.3445], ["O", 0.2333, 0.6056, 0.3725], ["Ti", 0.1903, 0.6898, 0.2456], ["O", 0.0429, 0.3359, 0.2555], ["O", 0.8832, 0.3064, 0.6069], ["O", 0.6405, 0.7084, 0.822], ["O", 0.4866, 0.3137, 0.0944], ["Ti", 0.3575, 0.453, 0.7662], ["O", 0.1394, 0.4007, 0.4662], ["O", 0.3612, 0.2332, 0.4224], ["Ca", 0.2439, 0.8025, 0.5174], ["O", 0.3114, 0.165, 0.194], ["O", 0.2805, 0.9287, 0.0978], ["Ti", 0.7149, 0.8907, 0.5524], ["O", 0.5405, 0.3869, 0.3043], ["O", 0.4576, 0.1332, 0.7717], ["O", 0.3186, 0.8068, 0.901], ["Ti", 0.6913, 0.2537, 0.3369], ["O", 0.8435, 0.9432, 0.4644], ["O", 0.5227, 0.9179, 0.8396], ["Ti", 0.9821, 0.8841, 0.3739], ["O", 0.3409, 0.8998, 0.6779]]}, "structure_after_r2scan": {"lattice_angstrom": [[11.386, -0.331, 0.111], [-0.331, 11.04, -0.078], [0.111, -0.078, 11.522]], "sites_fractional": [["O", 0.3643, 0.7561, 0.2537], ["O", 0.4736, 0.3695, 0.8578], ["Ti", 0.0695, 0.9449, 0.9544], ["O", 0.1053, 0.0596, 0.078], ["Ca", 0.964, 0.1466, 0.1916], ["Ti", 0.3611, 0.9459, 0.829], ["O", 0.4341, 0.7166, 0.4794], ["O", 0.7376, 0.3303, 0.1713], ["Ti", 0.6173, 0.6935, 0.145], ["O", 0.2612, 0.5008, 0.876], ["O", 0.6645, 0.7435, 0.5485], ["Ti", 0.8943, 0.2799, 0.763], ["Ti", 0.7757, 0.0995, 0.9765], ["O", 0.0407, 0.3354, 0.7694], ["O", 0.2926, 0.3329, 0.6649], ["Ti", 0.4693, 0.2289, 0.9534], ["Ca", 0.1627, 0.6705, 0.8864], ["O", 0.6254, 0.9837, 0.6476], ["Ti", 0.3501, 0.7926, 0.0759], ["O", 0.0218, 0.8759, 0.7908], ["Ti", 0.2424, 0.2736, 0.5235], ["Ti", 0.2667, 0.1014, 0.0463], ["Ca", 0.9054, 0.7068, 0.1094], ["Ca", 0.1748, 0.1937, 0.7773], ["O", 0.7035, 0.2159, 0.7153], ["Ti", 0.1453, 0.4369, 0.314], ["O", 0.6656, 0.461, 0.995], ["O", 0.8253, 0.4276, 0.8199], ["Ti", 0.719, 0.3174, 0.5776], ["O", 0.0634, 0.5674, 0.2466], ["O", 0.9268, 0.0143, 0.9406], ["Ti", 0.4654, 0.8328, 0.3778], ["O", 0.3555, 0.9367, 0.4273], ["Ca", 0.9544, 0.1419, 0.5011], ["O", 0.7318, 0.7716, 0.0445], ["O", 0.5974, 0.7838, 0.2697], ["Ti", 0.6136, 0.4351, 0.1524], ["Ca", 0.7405, 0.5813, 0.4788], ["O", 0.6259, 0.163, 0.9333], ["O", 0.7709, 0.3883, 0.4105], ["O", 0.9119, 0.5046, 0.0486], ["Ca", 0.5069, 0.7584, 0.6773], ["Ca", 0.0343, 0.4801, 0.6217], ["O", 0.2101, 0.0195, 0.8803], ["Ca", 0.8869, 0.4519, 0.2444], ["O", 0.152, 0.1517, 0.5722], ["O", 0.7787, 0.0619, 0.1187], ["Ca", 0.4184, 0.5567, 0.3362], ["O", 0.7172, 0.5753, 0.2081], ["O", 0.5951, 0.938, 0.4336], ["O", 0.8843, 0.8251, 0.2676], ["O", 0.6603, 0.4558, 0.6132], ["Ti", 0.8132, 0.4039, 0.9774], ["Ti", 0.6046, 0.0829, 0.7766], ["O", 0.4144, 0.0691, 0.9783], ["O", 0.8377, 0.8552, 0.6689], ["O", 0.9302, 0.1108, 0.7168], ["O", 0.4476, 0.5663, 0.7143], ["O", 0.7331, 0.9724, 0.8618], ["Ti", 0.434, 0.2488, 0.2682], ["O", 0.5136, 0.7819, 0.0393], ["O", 0.8113, 0.1584, 0.3348], ["O", 0.2924, 0.2481, 0.9646], ["Ti", 0.9805, 0.7554, 0.6426], ["Ca", 0.6326, 0.505, 0.8005], ["O", 0.9076, 0.6245, 0.5751], ["O", 0.1079, 0.6696, 0.6888], ["O", 0.6263, 0.2176, 0.4854], ["O", 0.2871, 0.4137, 0.248], ["O", 0.126, 0.8194, 0.3085], ["Ti", 0.6329, 0.8251, 0.9223], ["O", 0.8658, 0.2427, 0.9432], ["Ca", 0.4786, 0.0759, 0.5262], ["Ca", 0.3293, 0.4525, 0.0543], ["O", 0.5003, 0.5622, 0.142], ["Ca", 0.232, 0.0039, 0.2971], ["O", 0.5506, 0.1514, 0.2769], ["Ca", 0.7275, 0.9583, 0.2817], ["O", 0.2443, 0.6565, 0.0939], ["O", 0.0547, 0.7972, 0.0092], ["O", 0.0471, 0.839, 0.5231], ["Ti", 0.8917, 0.9643, 0.7796], ["O", 0.038, 0.0402, 0.3421], ["O", 0.2285, 0.603, 0.3872], ["Ti", 0.1933, 0.6862, 0.2579], ["O", 0.0363, 0.3259, 0.2618], ["O", 0.8861, 0.3177, 0.6013], ["O", 0.6404, 0.7097, 0.8224], ["O", 0.4854, 0.3103, 0.0964], ["Ti", 0.3631, 0.4453, 0.7726], ["O", 0.1406, 0.3842, 0.4723], ["O", 0.3586, 0.2224, 0.4215], ["Ca", 0.2416, 0.7796, 0.538], ["O", 0.3086, 0.1636, 0.1912], ["O", 0.2896, 0.9313, 0.1166], ["Ti", 0.7152, 0.895, 0.5468], ["O", 0.5392, 0.3888, 0.3024], ["O", 0.4548, 0.1187, 0.7578], ["O", 0.3163, 0.8066, 0.9146], ["Ti", 0.6932, 0.2547, 0.3339], ["O", 0.8453, 0.952, 0.4587], ["O", 0.5211, 0.9144, 0.8414], ["Ti", 0.9816, 0.8875, 0.3747], ["O", 0.3431, 0.8861, 0.6866]]}, "run_times": ["r²SCAN and HSE06 on the channel's crystal in our DFT code (8 atoms): 8 s on 16 vCPUs (Intel Xeon).", "melt, quench and vibrations of the glass with PET-MAD, 6 runs (104 atoms): 1,650 to 1,858 s each on 4 vCPUs (AMD EPYC).", "r²SCAN relaxation of the glass in our DFT code, 6 runs (104 atoms): 216 to 1,390 s each on 16 vCPUs (AMD EPYC, Intel Xeon).", "levels of the glass in our DFT code, once with HSE06 and twice with dielectric-dependent PBE0, 6 runs (104 atoms): 281 to 527 s each on 16 vCPUs (AMD EPYC, Intel Xeon).", "melt and quench of the insulator on the channel with PET-MAD, 10 runs (279 atoms): 1,044 to 2,653 s each on 16 vCPUs (AMD EPYC, Intel Xeon).", "r²SCAN relaxation of the stack in our DFT code, 10 runs (375 atoms): 287 to 959 s each on 16 vCPUs (Intel Xeon)."]}